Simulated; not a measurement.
{"formula": "SnTe3O8", "space_group": "Ia-3", "property": "point defect", "of": {"defect": "C on O's site", "site": ["O", "16c", 0.1662, 0.1662, 0.1662]}, "method": {"name": "HSE06 supercell at one k-point, with the atoms held where r²SCAN left them after a search in PBEsol, and corrected for its size", "program": "VASP 6.6.1, with our DFT code for the band gap and the permittivities, and pydefect 0.10.1 for the correction"}, "notes": ["The remaining notes are on the crystal's structure and ground state.", "The gap in r²SCAN is typically 20 to 30% too narrow, by our tests."], "caution": "Some of these results are doubtful; see the notes after them.", "values": {"host_band_gap_eV": 4.65, "stable_charges": [4, -2], "further_charges_may_be_stable": true, "transition_levels": [{"charges": "+4/-2", "above_valence_band_eV": 2.89, "below_conduction_band_eV": 1.76}]}, "structure": {"cell": {"a": 11.256}, "sites": [["Sn", "8a", 0, 0, 0], ["Te", "24d", 0.2024, 0, 0.25], ["O", "16c", 0.1662, 0.1662, 0.1662], ["O", "48e", 0.0674, 0.1391, 0.5966]], "relaxed_in": "r²SCAN", "starting_structure": "a measured one from the Crystallography Open Database"}, "ground_state": {"method": "r²SCAN", "program": "our DFT code", "energy_above_hull_meV_per_atom": 0, "magnetic_order": "none"}, "notes_on_the_results": {"notes": ["Charges from +4 to −2 were calculated, in a supercell of 48 atoms whose images lie 9.7 Å apart. There, at one mean-value k-point, away from Γ, VASP relaxed 23 defect structures with PBEsol, and then, with r²SCAN, the best at each charge that the defect held. A relaxation stops, often at its first step in the second functional, once it is predicted to gain under 4 meV more in the first or 8 meV in the second, and that gain is counted. One that runs out of steps may have up to 50 meV left. The size correction (after Kumagai and Oba) uses a static permittivity of 64. Of two sites it is on the one that is lowest at a charge of −2, by 0.48 eV in PBEsol. Its other charges were started only there, and on another site its levels may differ.", "VASP then ran HSE06 on seven of the defect's structures and on the perfect cell, with the atoms held. Those are the states that were stable in r²SCAN or might become so, and the hybrid hasn't tested any other charge. The valence-band top is the perfect cell's highest level, moved by r²SCAN's step from its k-point to the true top, and the gap of 4.7 eV is HSE06's by our DFT code. These values leave out spin–orbit coupling, which narrows the ground state's gap by 0.05 eV.", "As the Fermi level rises through the gap, the defect's charge goes from +4 to −2. (+4/−2) lies 2.89 eV above the valence-band top and 1.76 eV below the conduction-band bottom. It takes more than one electron at once (negative U), and there the charge +3 lies 0.10 eV higher, +2 lies 0.09 eV higher, +1 lies 0.69 eV higher, 0 lies 1.11 eV higher and −1 lies 0.27 eV higher.", "Counting from the valence-band top, the study from r²SCAN's energies, in the same gap, has (+4/−2) at 2.84 eV.", "At a charge of −2, it has 3 Te at 2.02 Å and 3 O at 2.62 Å, where O had 3 Te at 2.13 Å and 3 O at 2.58 Å. At a charge of +4, it has 4 O at 1.14 to 2.70 Å, where O had 3 Te at 2.13 Å and 3 O at 2.58 Å (of which 3 Te are now 2.72 Å away), and lies 0.9 Å off the site, and one O atom has moved 1.2 Å towards the defect's site.", "No charge more positive than +4 was calculated, though it may reach one, so a level may be missing. Only the nearest neighbours are listed, so longer bonds may be left out.", "HSE06 often makes so wide a gap too narrow, by a few tenths of an eV or, in the widest, by over 2 eV, so levels may lie further from one edge or both than is given, and one just inside the true gap may be missed."], "on_the_method": {"known_error": "Only two deep acceptors' levels were checked, which were 0.06 and 0.13 eV deeper than measured."}}, "run_times": {"this_property": ["Our DFT code, r²SCAN single point (48 atoms, 3×3×3 k-mesh): 22 s on 4 vCPUs (Intel Xeon).", "Our DFT code, HSE06 single point (48 atoms, 2×2×2 k-mesh): 2.0 min on 16 vCPUs (Intel Xeon).", "Our DFT code, r²SCAN single point with band energies (48 atoms, 3×3×3 k-mesh, bands at 4 k-points): 21 s on 16 vCPUs (AMD EPYC).", "Our DFT code, r²SCAN DFPT Γ-point phonons, permittivity and Born charges with their ground state (48 atoms, 3×3×3 k-mesh, further k-points of its own for the field's response): 3.2 min on 16 vCPUs (AMD EPYC).", "pydefect, finite-size charge corrections, 32 runs: 1 to 3 s each on 4 vCPUs (AMD EPYC), summing to 71 s.", "Its runs, timed or not, include those on the perfect crystal, and the semilocal search for the defect's structures."]}}